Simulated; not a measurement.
{"formula": "Mg2FeRuP2", "space_group": "Ibam", "property": "Bader charges", "method": {"name": "r²SCAN, with Bader's analysis of the density", "program": "our DFT code", "known_error": "In our tests on over 100 crystals, our DFT code's and VASP's mean charges of an element differed by 0.01 e in the median, and by about 0.3 e at most, in perchlorates, where our DFT code's match a calculation with all the electrons."}, "notes": ["A Bader charge is not an oxidation state: in a salt it's usually smaller, and in an alloy it also counts how the atoms share the space.", "Our own script averages the atoms' charges, and gives any maximum of the density on a bond between two like atoms of a non-metal or metalloid to those atoms.", "Electrons between the atoms, as in an electride, count as an atom's unless the density has a maximum there.", "The remaining notes are on the crystal's structure and ground state.", "r²SCAN puts the magnetic metals Cr, Fe and Co too low in energy beside many of their compounds, so one that has been made can seem unstable, most of all where that element is among its competing phases.", "r²SCAN can give a metal moments that are too large, or that the real one lacks, and can choose the wrong order."], "caution": "The crystal's structure or ground state is in some doubt; see the notes after the results.", "values": {"mean_charges_e": {"Mg": 1.62, "Fe": 0.09, "Ru": -0.57, "P": -1.37}, "mean_basin_volumes_Å3": {"Mg": 6.0, "Fe": 12.0, "Ru": 17.5, "P": 23.8}}, "structure": {"cell": {"a": 5.494, "b": 11.655, "c": 5.573}, "sites": [["Mg", "8j", 0.2462, 0.1671, 0], ["Fe", "4a", 0, 0, 0.25], ["Ru", "4b", 0.5, 0, 0.25], ["P", "8j", 0.237, 0.8912, 0]], "relaxed_in": "r²SCAN", "starting_structure": "a calculated one from the Alexandria database"}, "ground_state": {"method": "r²SCAN", "program": "our DFT code", "energy_above_hull_meV_per_atom": 119, "magnetic_order": "antiferromagnetic"}, "notes_on_the_results": {"notes": ["The remaining notes are on the crystal's structure and ground state.", "Against the structure on which the magnetic orders were first compared, the lowest one's relaxation strains the crystal by up to 1.1%."]}, "run_times": {"this_property": ["Our DFT code, r²SCAN single point with Bader charges (24 atoms, 288 k-points, spin-polarised): 78 s on 16 vCPUs (AMD EPYC)."]}}